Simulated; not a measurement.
{"formula": "Mg3Au", "space_group": "P-3c1", "property": "surface energy and work function", "of": {"face": "(1 0 -1 1)", "terminations": ["Au, with Mg at 0.18 Å beneath it as cut", "Mg, with MgAu at 0.08 Å beneath it as cut"]}, "method": {"name": "r²SCAN on a slab", "program": "dft", "known_error": "In our r²SCAN tests, work functions were 0.2 eV too low on average and up to 0.7 (37 faces of 16 crystals), and five elements' mean surface energies within 21% of measurement; compounds' are untested."}, "notes": ["The surface stress is rough: in our test on one face of a metal, it went from 0.8 to 1.9 N/m with the mesh and the thickness.", "The cut breaks 22.6 Mg–Mg (3.00 to 3.24 Å) and 20.3 Mg–Au (2.72 to 3.39 Å) bonds per nm², for the two new faces together.", "The slab's two sides differ, so its energy and stress are their means, and any pair of numbers is in the order of the terminations.", "The slab is bare and stoichiometric. A learned potential (PET-OMat) chose its cut and starting positions, from which r²SCAN relaxed it, with its middle held. A reconstruction may have been missed, and no other thickness was tried.", "The values leave out spin–orbit coupling."], "structure": {"cell": {"a": 8.058, "c": 8.49}, "sites": [["Mg", "2a", 0, 0, 0.25], ["Mg", "4d", "1/3", "2/3", 0.1848], ["Mg", "12g", 0.0536, 0.3662, 0.4216], ["Au", "6f", 0.661, 0, 0.25]], "relaxed_in": "r²SCAN", "starting_structure": "a measured one from the Crystallography Open Database", "slab": {"atoms": 48, "thickness_A": 10.8, "surface_cell": {"a": 8.06, "b": 11.71, "gamma": 69.9}}}, "values": {"mean_surface_energy_J_per_m2": 1.03, "work_function_eV": [3.7, 3.63], "mean_tensile_surface_stress_averaged_over_directions_N_per_m": 0.4, "outer_atoms_move_out_from_slab_middle_A": [{"Au": -0.51}, {"Mg": -0.11}]}, "ground_state": {"method": "r²SCAN", "program": "dft", "energy_above_hull_meV_per_atom": 0, "magnetic_order": "none"}, "notes_on_the_results": {"notes": ["Another cut of this face gives 1.03 J/m², as the mean of its two sides.", "Another cut of this face gives 1.07 J/m²."]}, "run_times": {"this_property": ["The learned potential PET-OMat, first guess at the structure, which DFT may not use (24 atoms): 10 s on 4 vCPUs (AMD EPYC).", "The learned potential PET-OMat, screening and relaxations of candidate slabs, 3 runs (at most 112 atoms): from 2.2 min (1 face) to 9.3 min (12 faces) on 16 vCPUs (AMD EPYC), summing to 15 min.", "r²SCAN relaxation in a fixed cell, 5 runs (cell with vacuum): from 24 s (48 atoms, 25 k-points, 4 steps) to 2.8 min (96 atoms, 10 k-points, 5 steps) on 16 vCPUs (AMD EPYC), summing to 7.3 min.", "r²SCAN single point, 9 runs: from 18 s (24 atoms, 392 k-points) to 3.4 min (96 atoms, 21 k-points, cell with vacuum) on 16 vCPUs (AMD EPYC), summing to 12 min.", "Together these used 9.2 vCPU-hours.", "These runs were for 5 cuts of its faces together."]}}